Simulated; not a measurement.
{"formula": "Ba3Mn2O6", "space_group": "I4/mmm", "property": "altermagnetism and spin splitting", "method": {"name": "r²SCAN+U (U = 1.7 eV on Mn)", "program": "dft", "known_error": "Its classing of a given order agreed with a second analysis for all 137 antiferromagnets in our tests, so it is as sure as the calculated order and structure."}, "notes": ["These values belong to the calculated collinear order, which may well not be the real one, and another order would have others.", "The remaining notes are on the crystal's structure and ground state.", "r²SCAN+U can choose the wrong magnetic order, or give one to a crystal that really has none."], "caution": "The crystal's structure or ground state is in some doubt; see the notes after the results.", "structure": {"cell": {"a": 3.948, "c": 21.745}, "sites": [["Ba", "2a", 0, 0, 0], ["Ba", "4e", 0, 0, 0.1831], ["Mn", "4e", 0, 0, 0.3995], ["O", "4e", 0, 0, 0.3084], ["O", "8g", 0, 0.5, 0.0872]], "relaxed_in": "r²SCAN+U (U = 1.7 eV on Mn)", "starting_structure": "a calculated one from the Alexandria database"}, "values": {"is_altermagnet": false, "largest_spin_moment_within_a_sphere_μB": 3.37}, "ground_state": {"method": "r²SCAN+U", "program": "dft", "energy_above_hull_meV_per_atom": 56, "magnetic_order": "antiferromagnetic", "kind_of_order_is_decided_in_this_method": false}, "notes_on_the_results": {"notes": ["In the calculated order, spins are parallel out to 3.95 Å, and opposed in all of the Mn–Mn pairs at 4.37 Å and in none at 5.58 Å. The real crystal's pattern can be another.", "It isn't an altermagnet, since a translation takes one spin's atoms to the other's, which makes the two spins' bands the same at every k-point. None of the orders that were searched is one.", "The remaining notes are on the crystal's structure and ground state.", "The Mn ions lie on a symmetry axis and, by a rough count from the net moment, may have their d level partly filled, and no run started from a Jahn–Teller distortion that alternates from ion to ion. So r²SCAN+U could have missed a gap that needs such a distortion, or an order of the orbitals or charges.", "The crystal comes out as a metal with its U, which suits insulators: a U favours moments, and an order of charges or orbitals that would open a gap can be missed."]}}